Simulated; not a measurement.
{"step": "CH3C(CH3)NH* → CH3C(CH3)N* + H*", "face": "W(110)", "about": "Part of a network of reactions for the thermal atomic layer deposition of W on itself. The slab was cut from the crystal at rev-vdW-DF2's lattice (a = 3.172 Å), and is 6.7 Å thick, with its lowest 50% of atoms held. In rev-vdW-DF2's tests of this slab with Cl, CO and an adatom, a finer k-mesh than the energies' moved an energy of adsorption by up to 0.04 eV (2.1%), a wider cell (where the site was the same) by 0.010 eV (0.5%), and more held layers by 0.02 eV (0.8%), where the percentages are of those energies' mean size.", "method": "Plane-wave PAW DFT in our DFT code. rev-vdW-DF2 made the structures and vibrations, from starts that learned potentials proposed, and r²SCAN+rVV10, optB88-vdW and RPBE are single points on those structures. optB88-vdW is close kin to rev-vdW-DF2, so their agreement shows little, and RPBE has no dispersion, so it binds large fragments too weakly. A star marks what is adsorbed. Each fragment is alone in its cell on a clean face, where a film that grows is crowded and rough. Energies are electronic, with no zero-point energy unless they say so. The slab is W64, with its lowest 32 atoms held, in a cell of 1.14 nm² by 25 Å, with a dipole correction. Its k-mesh is 3×3 for structures and 3×3 for energies, which are extrapolated from a Gaussian smearing of 0.2 eV. Each energy had a search for lower electronic states. rev-vdW-DF2's also tested for a magnet, and the other methods have spin only where it found one. Wavenumbers are with the slab held still, so by the reduced mass the stretch of a bond to one of its atoms is too low, by up to about half where that atom is much the lighter. Reactants and products are each at their lowest found, and apart, from runs that aren't among those timed here. Free molecules and solids were relaxed in rev-vdW-DF2 too, in cells and meshes of their own, and each method has one cutoff for them and the slab. Atoms count as bonded within 1.22 times the sum of their covalent radii plus 0.1 Å, and hollows of different stacking aren't told apart.", "search": "The learned potential PET-MAD began 18 scans and 40 guesses with the bonds half made, and refined the lowest, which it also tried at 24 other places. Another learned potential climbed from 32 copies of the lowest tops. DFT tried 2 of the lowest paths, and a lower one may exist. Moves between sites and conformers are taken to be faster than the step. One calculator jumped between all these structures, which is the likely cause of any warning on its trajectory's energy.", "known_errors": ["Against 15 barriers of small molecules on Ru, Rh, Ir and NiAl, derived from measurements (three are those of functionals that match molecular beams, one of them RPBE), the mean absolute error was 0.41 eV (46% of the mean size) in rev-vdW-DF2, 0.50 (55%) in r²SCAN+rVV10, 0.35 (39%) in optB88-vdW and 0.16 (18%) in RPBE. On average rev-vdW-DF2 put the 7 from the gas 0.56 eV (77%) too low, the 5 splittings on the surface 0.29 eV (31%) too low and the 3 recombinations 0.28 eV (22%) too high. In rev-vdW-DF2, 29 differences between them of over 0.2 eV (0.87 on average) were 58% off, and 86% had the right sign. So rev-vdW-DF2 missed our pass mark (0.2 eV and 25%, with differences under 50% off and 85% right in sign). RPBE met it. Trends between faces are barely tested. No measured case had a halogen, a precursor or a large ligand, or was on Mo or a silicide.", "A random 162 steps were searched again on PET-MAD alone, about three times as hard and from another seed. In rev-vdW-DF2 its top was over 0.1 eV lower (about 14% of a typical barrier) in 24, and that much higher in 11. Only 10 of the lower ones were converged saddles that lead to the products, and those were at most 0.5 eV lower.", "As a test of the program alone, VASP made r²SCAN+rVV10 single points on the same structures for 1099 steps of smaller fragments without spin. Its barriers differed from our DFT code's by a mean 0.004 eV (0.6% of their mean size), and by at most 0.03."], "outcome": "The top is a saddle that was converged on DFT's forces, with a negative curvature along its mode. DFT relaxations from its two sides gave the structures before and after it. Those could stop at 0.05 eV/Å, so either may be a shelf and no true minimum.", "top_above_the_reactants_eV": {"rev-vdW-DF2": 0.61, "r²SCAN+rVV10": 0.63, "optB88-vdW": 0.67, "RPBE": 0.63, "range": "0.06 eV, 9% of their mean size (0.06 eV without RPBE)"}, "top_above_the_free_molecule_eV": {"rev-vdW-DF2": -1.67, "r²SCAN+rVV10": -1.9, "optB88-vdW": -1.57, "RPBE": -0.38, "range": "1.52 eV, 110% of their mean size (0.33 eV without RPBE)", "signs": "agree"}, "reaction_energy_eV": {"rev-vdW-DF2": -1.04, "r²SCAN+rVV10": -1.19, "optB88-vdW": -1.0, "RPBE": -1.08, "range": "0.19 eV, 18% of their mean size (0.19 eV without RPBE)", "signs": "agree"}, "rates": {"about": "By transition-state theory, at kT/h over the highest in free energy of the top and the two sides, with no tunnelling, diffusion or count of equivalent paths. Where two fragments meet, a constant is per site, and is to be multiplied by both coverages. The adsorbate's atoms vibrate harmonically on a rigid slab, with imaginary modes and those under 50 cm⁻¹ raised to that, which understates the entropy of what is loosely bound.", "°C": [200, 300, 400], "forward": {"rev-vdW-DF2_zero_point_change_to_the_top_eV": -0.16, "rev-vdW-DF2_prefactor_over_the_top_at_300_°C_per_s": "1.3e+13", "log10_rate_constant_per_s": {"rev-vdW-DF2": [8.2, 9.1, 9.8], "r²SCAN+rVV10": [8.1, 9.0, 9.7], "optB88-vdW": [7.6, 8.6, 9.4], "RPBE": [8.1, 9.0, 9.7], "range": [0.6, 0.5, 0.4], "range_without_RPBE": [0.6, 0.5, 0.4]}}, "backward": {"rev-vdW-DF2_zero_point_change_to_the_top_eV": -0.04, "rev-vdW-DF2_prefactor_over_the_top_at_300_°C_per_s": "9.7e+12", "log10_rate_constant_per_s": {"rev-vdW-DF2": [-4.3, -1.2, 0.9], "r²SCAN+rVV10": [-6.1, -2.7, -0.3], "optB88-vdW": [-4.5, -1.4, 0.8], "RPBE": [-4.8, -1.7, 0.6], "range": [1.8, 1.5, 1.2], "range_without_RPBE": [1.8, 1.5, 1.2]}}, "from_the_gas": {"about": "Of an ideal gas that is trapped at every collision, and then either leaves or takes this step, on 15 sites a nm².", "collisions_per_site_and_s_at_10_Pa": [11000.0, 9700.0, 9000.0], "log10_chance_per_collision": {"rev-vdW-DF2": [0.0, 0.0, 0.0], "r²SCAN+rVV10": [0.0, 0.0, 0.0], "optB88-vdW": [0.0, 0.0, 0.0], "RPBE": [-0.3, -0.9, -1.4], "range": [0.3, 0.9, 1.4], "range_without_RPBE": [0.0, 0.0, 0.0]}}}, "in_rev-vdW-DF2": {"apart": {"CH3C(CH3)NH*": "H to 1 W; C to 1 W; N to 2 W", "CH3C(CH3)N*": "C to 1 W; N to 3 W", "H*": "H to 3 W"}, "along_the_path": {"before": {"eV_against_the_top_on_the_structures_mesh": -0.62, "parting_N10–H11_Å": 1.03, "bonded": "C to 1 W; H to 1 W; N to 2 W"}, "top": {"eV_against_the_top_on_the_structures_mesh": 0.0, "parting_N10–H11_Å": 1.41, "bonded": "C to 1 W; N to 3 W; H to 1 W"}, "after": {"eV_against_the_top_on_the_structures_mesh": -1.63, "parting_N10–H11_Å": 3.19, "bonded": "C to 1 W; N to 3 W; H to 3 W"}}, "at_the_top": {"bonds_to_the_slab_Å": {"C5–W(s)": [2.24], "N10–W(s)": [2.09, 2.17, 2.24], "H11–W(s)": [1.85]}, "own_bonds_Å": {"C1–C5": 1.52, "C5–C6": 1.51, "C5–N10": 1.45}, "bader_charge_e": -0.99, "bader_charges_e": {"C1": 0.02, "C5": 0.12, "C6": 0.02, "N10": -1.17}, "work_function_eV": {"clean": 5.02, "with_it": 4.49}, "d_band_centre_of_the_bonded_atoms_when_clean_eV": 0.0, "largest_move_of_a_slab_atom_Å": 0.11, "wavenumbers_cm-1": "1247i 91 134 154 217 236 263 279 351 436 511 545 602 788 910 953 959 1041 1149 1181 1329 1345 1370 1417 1419 1435 1595 2710 2885 2895 2967 3016 3023", "structure_Å": "C1 0.00 0.00 3.20; H2 0.56 0.38 4.08; H3 -0.94 -0.45 3.56; H4 0.60 -0.79 2.73; C5 -0.31 1.13 2.23; C6 -1.06 2.25 2.91; H7 -2.03 1.89 3.30; H8 -1.27 3.13 2.24; H9 -0.47 2.68 3.74; N10 0.79 1.58 1.41; H11 1.94 0.90 1.84; W(s) -0.74 0.58 0.11; W(s) 2.08 0.51 0.03; W(s) 1.07 3.14 0.05"}}, "notes": ["No barrier was sought between the gas and its adsorbed state."], "run_times": ["a search for a fragment's poses with the learned potential PET-MAD (75 atoms): 382 s on 16 vCPUs (Intel Xeon).", "a search for a step's saddles with the learned potential PET-MAD (75 atoms): 853 s on 16 vCPUs (Intel Xeon).", "rev-vdW-DF2 search for a saddle and its ends in our DFT code, with the learned potential PET-MAD choosing the steps (75 atoms): 885 s on 16 vCPUs (AMD EPYC).", "rev-vdW-DF2 relaxation of a slab in our DFT code (64 atoms): 78 s on 16 vCPUs (Intel Xeon).", "rev-vdW-DF2 single point on a slab in our DFT code, with a search for lower electronic states, 3 runs (64 to 75 atoms): 122 to 379 s each on 16 vCPUs (AMD EPYC, Intel Xeon).", "r²SCAN+rVV10 single point on a slab in our DFT code, with a search for lower electronic states, 2 runs (64 to 75 atoms): 151 to 177 s each on 16 vCPUs (AMD EPYC).", "optB88-vdW single point on a slab in our DFT code, with a search for lower electronic states, 2 runs (64 to 75 atoms): 45 to 64 s each on 16 vCPUs (AMD EPYC).", "RPBE single point on a slab in our DFT code, with a search for lower electronic states, 2 runs (64 to 75 atoms): 29 to 96 s each on 16 vCPUs (AMD EPYC).", "searches for saddles and their ends with a learned potential, and not DFT (75 atoms): 11 s on one shared H100.", "rev-vdW-DF2 force constants of an adsorbate by finite differences in our DFT code, 2 runs (75 atoms): 729 to 896 s each on 16 vCPUs (AMD EPYC)."]}